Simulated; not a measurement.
{"formula": "Ba2SmInTe5", "space_group": "Cmc2_1", "property": "relaxed structure and ground state", "method": {"name": "BEEF-vdW", "program": "VASP 6.6.1", "in_general": "The crystal is relaxed with density functional theory in VASP, a plane-wave PAW code, using BEEF-vdW, a nonlocal van der Waals functional that was trained on molecules, solids and surfaces, with spin. DFT starts from a learned potential's guess (PET-MAD or PET-OMat) where that lies near the starting structure, and from the starting structure too where the guess goes far. A few collinear magnetic orders are tried wherever a moment survives, and the relaxation keeps the starting symmetry unless such an order lowers it. All this is at 0 K, for perfectly ordered crystals, without zero-point energy, spin–orbit coupling or a Hubbard U. VASP gives the energies, forces and stresses, and our own optimiser moves the atoms and the cell, with the stress corrected for the finite cutoff.", "caveats": ["Sm's empty 4f level may really lie below the conduction band, and narrow the gap.", "Holding 4f in the core can leave false steps in formation energy against La and Lu, which keep it in the valence. We haven't measured them in BEEF-vdW. A frozen 4f shell overstates the lanthanides' contraction. In our r²SCAN tests against measured cells, insulators' volumes were typically 2% too large with Pr or Nd and 1 to 2% too small with Dy to Tm, against 0.5% too large with Y, La or Lu.", "Spin–orbit coupling, which is left out, may narrow this gap. In our tests on 257 tellurides, pooled over methods from PBE and r²SCAN to hybrids and G₀W₀, it took 0.2 eV off the gap in the median, and up to 0.6.", "Our PAW files hold the 4f electrons of Sm in the core, as those of a trivalent ion, so its 4f moments and levels are left out unless a method treats that shell by name."]}, "notes": ["Sm is calculated as trivalent, with its 4f electrons held in the core, so their moment and levels are left out."], "structure": {"cell": {"a": 4.635, "b": 20.77, "c": 14.453}, "sites": [["Ba", "4a", 0, 0.1197, 0], ["Ba", "4a", 0, 0.1287, 0.3643], ["Sm", "4a", 0, 0.209, 0.6628], ["In", "4a", 0, 0.443, 0.2475], ["Te", "4a", 0, 0.0486, 0.63], ["Te", "4a", 0, 0.2923, 0.0169], ["Te", "4a", 0, 0.3104, 0.3177], ["Te", "4a", 0, 0.3563, 0.6797], ["Te", "4a", 0, 0.4965, 0.9193]], "relaxed_in": "BEEF-vdW", "starting_structure": "a measured one from the Crystallography Open Database", "before_relaxation": {"space_group": "Cmc2_1", "cell": {"a": 4.535, "b": 20.151, "c": 14.086}, "sites": [["Ba", "4a", 0, 0.1184, 0], ["Ba", "4a", 0, 0.1293, 0.3657], ["Sm", "4a", 0, 0.2089, 0.6646], ["In", "4a", 0, 0.444, 0.2475], ["Te", "4a", 0, 0.0476, 0.631], ["Te", "4a", 0, 0.2924, 0.0178], ["Te", "4a", 0, 0.3107, 0.3205], ["Te", "4a", 0, 0.3584, 0.6809], ["Te", "4a", 0, 0.496, 0.9199]]}}, "values": {"volume_Å3_per_atom": 38.64, "density_g_per_cm3": 5.62, "formation_energy_eV_per_atom": -1.346, "band_gap_eV": 0.7, "least_direct_gap_eV": 0.7, "magnetic_order_without_4f_moments": "none"}, "measured": ["Measured at 153 K: a = 4.535 Å, b = 20.151 Å and c = 14.086 Å (Yin et al., Inorganic Chemistry, 2012; COD 4330902). The relaxed volume is 8.1% larger. In the measured cell, the relaxed fractional coordinates put every atom within 0.05 Å of its measured place."], "notes_on_the_results": {"notes": ["Relaxed Ba₂SmInTe₅: space group Cmc2_1, 18 atoms in the primitive cell, 38.64 Å³ per atom, 5.62 g/cm³", "Neighbours: Ba1 and Ba2 have 8 Te at 3.52 to 4.19 Å [more Te from 5.00 Å]. Sm has 6 Te at 3.07 to 3.36 Å [SmTe₆ octahedron, angles 84 to 95°]. In has 4 Te (1 at 2.78, 2 at 2.88 and 1 at 2.93 Å) [InTe₄, with angles of 97, 105, 107 and 120°]. Te1 has 2 In at 2.88 Å (107° apart), 1 Sm at 3.36 Å and 2 Ba at 3.97 and 4.19 Å. Te2 has 2 Sm at 3.13 Å (95° apart) and 3 Ba (1 at 3.59 and 2 at 3.60 Å). Te3 has 1 In at 2.93 Å, 2 Sm at 3.25 Å and 3 Ba (2 at 3.80 and 1 at 3.83 Å). Te4 has 1 Sm at 3.07 Å and 4 Ba (2 at 3.52 and 2 at 3.55 Å). Te5 has 1 In at 2.78 Å and 4 Ba (2 at 3.57 and 2 at 3.64 Å).", "Formation energy: −1.346 eV per atom, from bcc Ba (space group Im-3m), rhombohedral Sm (space group R-3m), tetragonal In (space group I4/mmm) and trigonal Te (space group P3_121).", "Holding 4f in the core can leave false steps in formation energy against La and Lu, which keep it in the valence. We haven't measured them in BEEF-vdW. A frozen 4f shell overstates the lanthanides' contraction. In our r²SCAN tests against measured cells, insulators' volumes were typically 2% too large with Pr or Nd and 1 to 2% too small with Dy to Tm, against 0.5% too large with Y, La or Lu. Sm's empty 4f level may really lie below the conduction band, and narrow the gap.", "Magnetism: no moments survive from a start with parallel spins. Sm's 4f moment is left out, since its 4f electrons are held in the core.", "Band gap (BEEF-vdW): 0.70 eV, direct, at Γ. Spin–orbit coupling, which is left out, may narrow this gap. In our tests on 257 tellurides, pooled over methods from PBE and r²SCAN to hybrids and G₀W₀, it took 0.2 eV off the gap in the median, and up to 0.6."]}, "run_times": {"this_calculation": ["The learned potential PET-OMat, first guess at the structure, which DFT may not use (18 atoms): 9 s on 4 vCPUs (AMD EPYC).", "VASP, BEEF-vdW single point, 2 runs (18 atoms): 80 s (10 k-points, spin-polarised, light settings) and 2.7 min (40 k-points) on 32 vCPUs.", "The learned potential PET-OMat, finite-difference Hessian to precondition DFT's relaxation, 2 runs (18 atoms): 10 s each on 4 vCPUs (AMD EPYC).", "VASP, BEEF-vdW relaxation, 2 runs (18 atoms): 5.5 min (20 k-points, 4 steps) and 5.8 min (40 k-points, 3 steps) on 32 vCPUs.", "VASP, BEEF-vdW single point with band energies (18 atoms, 40 k-points, bands at 82 k-points): 13 min on 32 vCPUs (AMD EPYC).", "Together these used 15 vCPU-hours."]}}